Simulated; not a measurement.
{"formula": "Sr2YbPaO6", "space_group": "R-3m", "property": "magnetic ground state among collinear orders", "method": {"name": "r²SCAN", "program": "dft", "known_error": "On compounds of Ce, Yb and the actinides in our tests, it told rightly whether a magnet has a net moment or is an antiferromagnet in 29 of 41, and gave moments to 30 of 43 that have no magnetic order. Its competing phases and elements may have used any of our builds. Put on one zero, their energies agreed within 0.13 meV per atom in nine of ten, but about one magnetic run in fifty ended in another state."}, "notes": ["The moments are spins alone, and a site's is that within a sphere whose radius is about 0.4 of its atom's shortest bond.", "The values with spin–orbit coupling rest on a further run, with no atom moved and the spins started along c. All the others leave it out.", "Few compounds of Pa have been made, so a missing competing phase is likelier than usual.", "r²SCAN binds trivalent Yb too weakly, by about 0.6 eV for each Yb atom beyond its usual error, and divalent YbCl₂ by 0.4, in our tests against measurement. It also puts Yb's filled 4f levels too high, which narrows the gap of a compound of divalent Yb or closes it.", "Beside the open 4f shell of trivalent Ce, Eu or Yb, the gap in r²SCAN usually opens at the 4f levels, and was 4 to 8 times too narrow in our tests on five oxides.", "With spin–orbit coupling a gap in r²SCAN is usually too narrow, so it needn't be nearer the real one than the gap without."], "caution": "Some of these results are doubtful; see the notes after them.", "values": {"magnetic_order": "ferromagnetic", "kind_of_order_is_decided_in_this_method": false, "net_moment_μB_per_formula_unit": 1.0, "magnetisation_T": 0.072, "site_moments_μB": {"Yb": 0.93}, "with_spin_orbit": {"sizes_of_spin_moments_μB": {"Yb": 0.85}, "net_spin_moment_μB_per_formula_unit": 0.91}, "without_it_on_the_same_k_points": {"sizes_of_spin_moments_μB": {"Yb": 0.93}, "net_spin_moment_μB_per_formula_unit": 1.0}, "list_of_orders_from_another_structure_or_filling": [{"order": "spins opposed in none of the Yb–Yb pairs at 6.08 Å and all at 6.18 Å", "energy_meV_per_magnetic_atom": -0.1}, {"order": "spins opposed in 2/3 of the Yb–Yb pairs at 6.08 Å and 1/3 at 6.18 Å", "energy_meV_per_magnetic_atom": 0.0}, {"order": "parallel spins", "energy_meV_per_magnetic_atom": 0}, {"order": "spins opposed in 2/3 of the Yb–Yb pairs at 6.08 Å and 2/3 at 6.18 Å", "energy_meV_per_magnetic_atom": 0.1}]}, "structure": {"cell": {"a": 6.082, "c": 15.252}, "sites": [["Sr", "6c", 0, 0, 0.2725], ["Yb", "3a", 0, 0, 0], ["Pa", "3b", 0, 0, 0.5], ["O", "18h", 0.1589, 0.8411, 0.5895]], "relaxed_in": "r²SCAN", "starting_structure": "a guess, made by putting other elements into a known structure and scaling its cell"}, "ground_state": {"method": "r²SCAN", "program": "dft", "energy_above_hull_meV_per_atom": 102}, "notes_on_the_results": {"notes": ["By their coarse meshes of k-points, the list's energies can be several meV off.", "The runs in the list of orders had another structure, spin state or filling of the orbitals than the ground state, so their energies don't measure the coupling of its spins.", "The lowest orders that were compared lie within 1 meV per magnetic atom of each other, so in this method the crystal would order only below about 10 K, if at all, unless other pairs of spins couple more strongly.", "The crystal's relaxation began in space group Fm-3m with 10 atoms in the primitive cell, and didn't keep that symmetry.", "The magnetic order is undecided, since the lowest states are too close to rank with confidence. One of them has opposed spins and no net moment, and the values are for another.", "No state is clearly lower than this one, of those found from 12 collinear starts. The list's distances and energies, per Yb, are from rougher runs with fewer k-points, on one structure close to the final one. With the two compared states relaxed and with the full k-points, the best other state lies 0.1 meV per Yb lower. That is so slight that parallel spins are shown by convention. The gap depends on the order: in r²SCAN and on the same k-points, another state, with opposed spins and no net moment, has a gap that is 0.13 eV wider.", "The starting structure's symmetry leaves electrons in a partly filled degenerate level, so strains that split it were tried too, and led to this state.", "Parallel spins gain 527 meV per Yb on leaving the crystal's symmetry, under which the electrons share a degenerate level's orbitals equally. That comes from filling some of those orbitals rather than others, together with the distortion, and mostly from the filling if the atoms hardly move.", "Spin–orbit coupling, which the search of orders leaves out, splits an f shell's levels by itself, so the real crystal may gain nothing by distorting."]}}